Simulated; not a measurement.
{"formula": "FeZrBr6", "space_group": "C2/c", "property": "orbital make-up of the electronic states", "method": {"name": "r²SCAN+U+rVV10 (U = 2.5 eV on Fe), with Löwdin's projections of the states", "program": "our DFT code", "known_error": "In our tests on eleven compounds of Cr to Ni, VASP's U, which acts on other orbitals than our DFT code's, gave the d states 1 to 9 points more of the valence edge, in one made the lowest empty state another band's, and moved the d states' centre up by up to 0.4 eV and the anion's p down by up to 0.6 in the five where those were compared, while another choice of orbitals often changes a share by 10 to 60% of itself."}, "notes": ["Our DFT code projects the states on free atoms' orbitals, made orthogonal by Löwdin's method, and our own script averages over energy, so counts and shares are approximate.", "A shell's centre is the mean energy of the middle 80% of its filled states, over all its element's atoms, and its marks are the means around their 10% and 90% points. Its count includes its share of the bonds, so a formally empty shell has one too.", "Energies are from the valence-band top, and states are counted down to −12 eV, or −17 for Zr 4d and Br 4p. A shell may have gaps between its marks, so its centre is a mean and needn't be a level. Weight in a distant band can pull a mark far out, and the centre too.", "The U lowers the filled states of the shell that it acts on and raises the empty ones, so these figures depend on its size.", "The shares of the highest filled and the lowest empty state are means over any states that are degenerate with them. Those within 0.3 eV can differ, since a flatter band nearby can outweigh that state.", "The rest of the states lies in shells that aren't named, such as most elements' outer s, or in no orbital, as between the atoms. Most metals' empty p shells aren't projected on, so their neighbours' counts and shares take in part of that weight.", "These states are calculated without spin–orbit coupling, which would split Br 4p.", "The remaining notes are on the crystal's structure and ground state.", "The crystal's structure is within 0.1 Å of space group P-31c.", "In our tests on five chlorides and bromides, the gap in r²SCAN with a U was up to 1.5 eV too narrow.", "r²SCAN+U+rVV10 can choose the wrong magnetic order, or give one to a crystal that really has none.", "With a U, an order of the d orbitals can distort a crystal far more than it really does."], "caution": "The crystal's structure or ground state is in some doubt; see the notes after the results.", "structure": {"cell": {"a": 6.607, "b": 11.415, "c": 12.457, "beta": 90.21}, "sites": [["Fe", "4e", 0, 0.0002, 0.25], ["Zr", "4e", 0, 0.3365, 0.25], ["Br", "8f", 0.1508, 0.1673, 0.3712], ["Br", "8f", 0.1722, 0.4926, 0.3738], ["Br", "8f", 0.1728, 0.1597, 0.8711]], "relaxed_in": "r²SCAN+U+rVV10 (U = 2.5 eV on Fe)", "starting_structure": "a calculated one, made by putting other elements into a structure from the Materials Project or the Crystallography Open Database and relaxing it with the learned potential PET-OMat"}, "values": {"filled_shells": {"Fe 3d": {"electrons_per_atom": 6.2, "centre_eV": -3.56, "lower_mark_eV": -5.0, "upper_mark_eV": -0.3}, "Zr 4d": {"electrons_per_atom": 2.5, "centre_eV": null, "lower_mark_eV": null, "upper_mark_eV": -1.5}, "Br 4p": {"electrons_per_atom": 5.4, "centre_eV": -2.02, "lower_mark_eV": -3.6, "upper_mark_eV": -0.7}}, "shares_within_0.3_eV_of_the_valence_band_top_percent": {"Fe 3d": 72, "Br 4p": 27, "Zr 4d": 1, "the rest": 1}, "shares_within_0.3_eV_of_the_conduction_band_bottom_percent": {"Zr 4d": 74, "Br 4p": 15, "Fe 3d": 6, "the rest": 5}, "shares_of_the_highest_filled_state_percent": {"Fe 3d": 66, "Br 4p": 32, "Zr 4d": 1, "the rest": 1}, "shares_of_the_lowest_empty_state_percent": {"Zr 4d": 81, "Br 4p": 10, "the rest": 9}}, "ground_state": {"method": "r²SCAN+U+rVV10", "program": "our DFT code", "energy_above_hull_meV_per_atom": 0, "magnetic_order": "antiferromagnetic"}, "notes_on_the_results": {"notes": ["Part of Zr 4d lies far down, among the s bands, which pull its lower mark down to −10.4 eV, and can pull its centre too, which comes out at −3.17 eV, so neither is given as a value.", "The remaining notes are on the crystal's structure and ground state.", "The crystal's relaxation began in space group P-31c with 16 atoms in the primitive cell, and didn't keep that symmetry.", "The electrons with a U may settle in several states, and this is the lowest that a search found in this cell."]}, "run_times": {"this_property": ["Our DFT code, r²SCAN+U+rVV10 single point with density of states (16 atoms, 75 k-points, 500-point k-mesh for the density of states, spin-polarised): 4.3 min on 16 vCPUs (Intel Xeon)."]}}